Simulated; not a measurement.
{"formula": "PdSe2", "space_group": "Pbca", "property": "each d shell's own U and V, and the gap and moments with them", "method": {"name": "linear response for U and V, starting from the crystal as relaxed in r²SCAN+rVV10", "program": "dft", "settings": {"element": "Pd"}, "run_in": "PBEsol+U+V", "as_run": ["The DFT code calculated U and V by linear response in PBEsol, without spin and with no atom moved, and repeated that until they were self-consistent."], "by_quantity": ["band gap: PBEsol with its own U and V"], "in_general": "U, the repulsion within a d shell, and V, that with the ligands' p shells, come from their occupations' response to shifted levels, self-consistently in PBEsol, on the ground state's structure and magnetic order. A U belongs to its functional and orbitals, here the 2+ ions'. Gaps missed measured ones by 0.7 eV on average. A 3d oxide's valence top can be falsely O p, as in LiCoO₂. The DFT code calculates the states, their responses and each U and V. Our own scripts take means, gaps and orbitals' shares from its outputs, and the middle of any V that it gives only as a range.", "caveats": ["U and V are calculated, but the orbitals on which they act were chosen here partly for giving gaps nearer to some measured ones, perhaps including this crystal's."]}, "notes": ["The DFT code calculated U and V by linear response in PBEsol, without spin and with no atom moved, and repeated that until they were self-consistent."], "values": {"mean_U_by_linear_response_in_eV": 7.58, "mean_V_to_the_ligands_by_linear_response_in_eV": 0.39, "band_gap_by_PBEsol+U+V_in_eV": 0.29, "largest_moment_of_an_atom_by_PBEsol+U+V_in_μB": 0, "d_share_of_the_valence-band_top_by_PBEsol+U+V_in_%": 20}, "structure": {"cell": {"a": 5.772, "b": 5.898, "c": 7.707}, "sites": [["Pd", "4a", 0, 0, 0], ["Se", "8c", 0.1116, 0.1186, 0.4063]], "relaxed_in": "r²SCAN+rVV10", "starting_structure": "a measured one from the Crystallography Open Database"}, "notes_on_the_results": {"notes": ["U: Pd 7.58 eV. V: Pd–Se 0.52 eV at 2.45 Å and 0.18 eV at 3.27 Å, with 0.48 eV at lengths between.", "Raising the d levels of one Pd atom drives electrons out of its shell at 0.200 per eV with the potential held, and at 0.0814 once the other electrons have responded. U is roughly the difference of those two rates' reciprocals.", "Occupations of the natural d orbitals, out of 1: Pd, 9.04 electrons, 0.97 × 4, 0.65 of each spin.", "Band gap: U and V give 0.29 eV, the same U alone gives 0.18 eV, and plain PBEsol gives none.", "Within 0.3 eV of the k-mesh's band edges, the valence band is 69% Se p and 20% Pd d, and the conduction band 60% Se p and 30% Pd d. Here d is counted on the 2+ ions' orbitals."]}, "run_times": {"this_calculation": ["PBEsol+U+V self-consistent Hubbard parameters by DFPT with ground states and bands (12 atoms, 2×2×2 k-mesh, 2-point q-mesh): 79 s on 32 vCPUs (AMD EPYC)."]}}